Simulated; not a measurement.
{"formula": "ScPO4", "space_group": "I4_1/amd", "property": "the optical frequencies, with the atoms that move in each", "method": {"name": "lattice dynamics at Γ, starting from the crystal as relaxed in optB86b-vdW", "program": "VASP 6.6.1", "run_in": "optB86b-vdW", "as_run": ["VASP calculated the vibrations at Γ from displacements in optB86b-vdW, for the relaxed crystal."], "in_general": "The harmonic frequencies at the zone centre of the primitive cell are calculated in the ground state's own method and magnetic order, for a metal or an insulator. They leave out the longitudinal shift, anharmonicity and the rest of the zone, so they can't show that a crystal is stable. Against 15 or more crystals' measurements, r²SCAN's and HSE06's highest frequency was typically 2 or 3% off, more if soft. Our DFT code gives the force constants, or VASP the forces on displaced atoms, from which our own scripts take them. The scripts impose the crystal's symmetry and the acoustic sum rule, and find the modes."}, "notes": ["VASP calculated the vibrations at Γ from displacements in optB86b-vdW, for the relaxed crystal."], "structure": {"origin_choice": 2, "cell": {"a": 6.598, "c": 5.814}, "sites": [["Sc", "4a", 0, 0.75, 0.125], ["P", "4b", 0, 0.25, 0.375], ["O", "16h", 0, 0.0691, 0.2054]], "relaxed_in": "optB86b-vdW", "starting_structure": "a measured one from the Crystallography Open Database"}, "values": {"lowest_optical_vibration_at_Γ_in_cm⁻¹": 112, "highest_vibration_at_Γ_without_the_longitudinal_shift_in_cm⁻¹": 1048}, "notes_on_the_results": {"notes": ["Optical vibrations at Γ in cm⁻¹, each with the element that has the largest share of its kinetic energy: 112 (100% O), 177 (×2, 89% O), 226 (×2, 52% Sc), 236 (87% Sc), 250 (100% O), 270 (×2, 63% Sc), 301 (100% O), 318 (59% Sc), 324 (×2, 47% O), 339 (63% O), 346 (×2, 95% O), 411 (100% O), 454 (100% O), 478 (×2, 68% O), 543 (100% O), 561 (×2, 75% O), 621 (58% O), 640 (69% O), 955 (×2, 59% O), 965 (100% O), 984 (100% O), 1000 (×2, 61% O), 1038 (56% O), 1048 (63% O). In a polar crystal these are the transverse frequencies.", "Each element's frequency in cm⁻¹, if one of its atoms moved in every primitive cell, all in step, with the other atoms held, as a root mean square over sites and directions: Sc 275, P 708 and O 584. The root mean square of all the frequencies at Γ, with the three acoustic ones as zero, is 569 cm⁻¹."]}, "run_times": {"this_calculation": ["VASP, optB86b-vdW forces in one displaced cell for Γ phonons, 8 runs (12 atoms, 72 k-points): 63 s to 1.8 min each on 16 vCPUs, summing to 11 min."]}}